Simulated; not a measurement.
{"formula": "TlCuSe2", "space_group": "I-42d", "property": "the band gap in LAK, TASK, mTASK or HLE17, semilocal stand-ins for a hybrid", "method": {"name": "a meta-GGA made for gaps, starting from the crystal as relaxed in r²SCAN", "program": "VASP 6.6.1", "settings": {"functional": "LAK"}, "run_in": "LAK", "in_general": "Each meta-GGA is self-consistent on the ground state's structure and magnetic order, without spin–orbit coupling. In our tests against measured gaps, mean errors for s–p semiconductors and wide-gap insulators were: TASK +0.1 and −0.5 eV, mTASK +0.4 and +0.5, LAK −0.2 and −2.4, HLE17 −0.3 and −1.7, and r²SCAN −0.6 and −2.5. All were low for oxides with empty d shells, and TASK averaged −0.7 in oxides and fluorides. VASP gives the levels, and our own scripts find the band edges. Any check in GPAW calls Libxc through a wrapper of our own for LAK and HLE17, and makes some of its PAW files afresh."}, "structure": {"cell": {"a": 5.891, "c": 11.845}, "sites": [["Tl", "4a", 0, 0, 0], ["Cu", "4b", 0, 0, 0.5], ["Se", "8d", 0.2961, 0.25, 0.125]], "relaxed_in": "r²SCAN", "starting_structure": "a measured one from the Crystallography Open Database"}, "values": {"band_gap_in_LAK_in_eV": 0, "excess_of_the_least_direct_gap_over_the_band_gap_in_LAK_in_eV": null}, "notes_on_the_results": {"notes": ["Band gap in LAK, by VASP, on the structure that r²SCAN gave: none, or under 0.05 eV, as the valence and conduction bands touch or nearly do. The valence bands' top is at Γ, and the conduction bands' bottom at a point near k = (0, 0, 0.06). The bands cross or nearly do, for instance at Γ. It was run without spin, as the ground state has no moments, so a gap that needs moments, as a Mott insulator's does, would be missed. Here k is in the reciprocal axes of the conventional cell.", "Band gap in r²SCAN itself, by our DFT code in the ground state: none, or under 0.05 eV, as the valence and conduction bands touch or nearly do. The valence bands' top is at Γ, and the conduction bands' bottom at a point near k = (0, 0, 0.06). The bands cross or nearly do, for instance at Γ."]}, "run_times": {"this_calculation": ["VASP, LAK ground state and band-edge search (8 atoms, 147 k-points): 8.2 min on 16 vCPUs (AMD EPYC)."]}}